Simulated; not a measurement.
{"formula": "Mg5Rh6Bi", "space_group": "Cmmm", "property": "optical response and colour of a metal", "method": {"name": "r²SCAN", "program": "dft", "known_error": "In our tests on 21 metals, its reflectance near 633 nm missed the measured one by 4 percentage points in the median, but by 19 to 28 in copper, TiN and AuAl₂, and in an earlier test by 38 in VN."}, "notes": ["The spectrum is that of independent particles, without local fields or spin–orbit coupling. The free electrons' damping isn't calculated, but taken as 0.1 eV. The transitions between bands are smeared by 0.1 eV, and their lifetimes, which would smooth peaks and dips, are left out.", "A reflectance is a flat surface's at normal incidence, and the colour is that of its mirror reflection in daylight. They and ε are means over polarisations. The film is free-standing and has that mean ε, and the sunlight is AM1.5G. The sphere is far smaller than the wavelength, and a value for a range is a mean over photon energy.", "The lowest plasmon is taken as the first energy at which ε₁ rises through zero with an ε₂ under 2, or under 5 if that zero is sharp. The strongest peak of energy loss can lie far higher. Over 8 eV ε₁ often grazes zero, so the plasmon can be many eV wide, and another zero could have counted. Its energy hasn't been tested against measurement."], "values": {"unscreened_plasma_energy_of_free_electrons_eV": 5.13, "least_unscreened_plasma_energy_over_polarisations_eV": 5.06, "polarisation_of_plasmon_and_onset": "none, as they are those of the mean ε", "lowest_plasmon_eV": 16.7, "interband_onset_eV": null, "reflectance_percent": {"450 nm": 52, "550 nm": 55, "633 nm": 57, "650 nm": 57}, "permittivity_at_633_nm": {"ε1": -4.2, "ε2": 18}, "interband_ε2": {"0.5 eV": 33, "0.75 eV": 30, "1 eV": 21, "1.25 eV": 20, "1.5 eV": 20, "2 eV": 17, "3 eV": 9.5, "5 eV": 8.2}, "plasmonic_quality_−ε1/ε2_at_633_nm": 0.23, "colour_CIELAB": {"L*": 79, "a*": 1, "b*": 3, "C*": 3}, "sunlight_absorbed_by_an_opaque_piece_percent": 40, "daylight_through_a_10_nm_film_percent": 28, "width_of_hyperbolic_range_eV": 0.0, "absorption_of_a_small_sphere_in_water_um2_per_um3": {"400 to 700 nm": 20, "700 to 1350 nm": 6.4}, "mean_interband_ε2_from_800_to_2500_nm": 24}, "structure": {"cell": {"a": 4.433, "b": 13.274, "c": 6.249}, "sites": [["Mg", "2a", 0, 0, 0], ["Mg", "4i", 0, 0.3335, 0], ["Mg", "4j", 0, 0.3277, 0.5], ["Rh", "4l", 0, 0.5, 0.2475], ["Rh", "8n", 0, 0.1666, 0.247], ["Bi", "2d", 0, 0, 0.5]], "relaxed_in": "r²SCAN", "starting_structure": "a calculated one from the Alexandria database"}, "ground_state": {"method": "r²SCAN", "program": "dft", "energy_above_hull_meV_per_atom": 0, "magnetic_order": "none"}, "notes_on_the_results": {"notes": ["The free electrons' plasma energy is 5.13 eV (5.1 along a, 5.1 along b and 5.2 along c). The mean ε₁ first rises through zero at 3.87 eV, but with an ε₂ of 5.6 that is too damped to count as a plasmon. The lowest zero that is sharp, or has little loss, is the plasmon at 16.70 eV.", "Up to 8 eV, the mean ε₂ of the transitions between bands has a local peak of 8.3 at 4.9 eV. It is already over 1 at 0.3 eV, the lowest energy that is looked at, so no onset is given. A clear window, in which it stays under 1 just above the plasmon, is looked for only where the plasmon lies under 5 eV.", "Between 0.5 and 5 eV, a small sphere of it in water absorbs with its most prominent peak at 3.65 eV, where its cross-section for each volume is 56 μm² per μm³ and ε is −1.2 + 5.8i for the polarisation that absorbs most. The sphere's plasmon needs ε₁ near −3.5 and a small ε₂.", "From 1.39 eV to 1.70 eV, ε₁ is negative for one polarisation and positive for another, and that is the widest of several such stretches. But to count as hyperbolic it has to be larger in size than ε₂ in both, and no such range is 0.05 eV wide. Within that stretch it comes nearest at 1.52 eV, where ε is −3.9 + 22i along a, −4.8 + 21i along b and 2.5 + 21i along c."]}, "run_times": {"this_property": ["r²SCAN single point with independent-particle optics (12 atoms, 320 k-points, 80-point k-mesh for the optics, 171 bands, k·p interpolation between the k-points): 1.8 min on 4 vCPUs (AMD EPYC)."]}}